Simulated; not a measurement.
{"formula": "Sr7Y6SeF30", "space_group": "R-3", "property": "relaxed structure and formation energy", "method": {"name": "r²SCAN", "program": "dft", "known_error": "On oxides and halides in our tests, it missed measured formation enthalpies by 0.07 eV per atom and volumes by 1% on average. Its competing phases and elements may have used any of our builds. Put on one zero, their energies agreed within 0.13 meV per atom in nine of ten, but about one magnetic run in fifty ended in another state."}, "notes": ["A learned potential took the relaxation's first steps, and DFT finished it. No distortion of lower symmetry was looked for, except any that an order of spins or orbitals brings, so the crystal may be unstable against one.", "The hull is built from a list of measured and predicted phases of these elements, in the same method. Most of those were relaxed by a learned potential and then loosely by DFT, which in a few left the potential's cell as it was.", "In our tests the cohesive energies of 22 transition metals missed by 0.4 eV per atom on average, and a compound carries its elements' errors in proportion.", "A label such as Sr1 counts that element's sites, in the structure's order.", "The gap of a halide in r²SCAN is typically 25 to 35% too narrow, by our tests."], "values": {"formation_energy_eV_per_atom": -4.313, "energy_above_hull_meV_per_atom": 0, "cohesive_energy_eV_per_atom": 5.82, "band_gap_eV": 5.58, "gap_is_direct": true, "least_direct_gap_eV": 5.58, "density_g_per_cm3": 5.01, "volume_Å3_per_atom": 13.53, "magnetic_order": "none", "dimensions_of_bonding": 3, "is_polar": false, "nearest_neighbours_Å": {"Y–F": 2.27, "Sr–F": 2.49, "Y–Se": 2.95}, "neighbours": {"Sr1": "12 F (6 at 2.56 and 6 at 3.03 Å) [distorted SrF₁₂ icosahedron]", "Sr2": "10 F at 2.49 to 2.89 Å", "Y": "8 F at 2.27 to 2.34 Å and 1 Se at 2.95 Å", "Se": "6 Y at 2.95 Å", "F1": "2 Y at 2.32 and 2.34 Å and 2 Sr at 2.49 and 2.51 Å", "F2 and F4": "1 Y at 2.34 Å and 3 Sr at 2.49 to 2.62 Å", "F3 and F5": "2 Y at 2.27 to 2.34 Å (130 to 131° apart) and 2 Sr at 2.77 to 3.03 Å"}, "shortest_distances_of_other_pairs_Å": {"Sr–Y": 3.8, "Y–Y": 3.89, "Sr–Sr": 3.96}, "lowest_mixture_of_other_formulas": [{"formula": "Sr4Y3F17", "space_group": "P1", "share_of_atoms": 0.818, "formation_energy_eV_per_atom": -4.388, "structure_is_by_analogy": true}, {"formula": "YF3", "space_group": "Pnma", "share_of_atoms": 0.136, "formation_energy_eV_per_atom": -4.486, "structure_is_from": "the Materials Project"}, {"formula": "SrSe", "space_group": "Fm-3m", "share_of_atoms": 0.045, "formation_energy_eV_per_atom": -2.376, "structure_is_from": "the Materials Project"}], "energy_above_that_mixture_meV_per_atom": -3}, "structure": {"cell": {"a": 14.469, "c": 9.849}, "sites": [["Sr", "3a", 0, 0, 0], ["Sr", "18f", 0.0108, 0.4353, 0.6722], ["Y", "18f", 0.0521, 0.8668, 0.3246], ["Se", "3b", 0, 0, 0.5], ["F", "18f", 0.0235, 0.4424, 0.9245], ["F", "18f", 0.0282, 0.4257, 0.422], ["F", "18f", 0.0394, 0.8996, 0.7528], ["F", "18f", 0.0511, 0.8651, 0.087], ["F", "18f", 0.0579, 0.2319, 0.5038]], "relaxed_in": "r²SCAN", "before_relaxation": {"source": "a guess, made by putting other elements into another crystal's structure, and relaxing or resizing it with learned potentials", "space_group": "R3", "cell": {"a": 14.504, "c": 9.874}, "sites": [["Sr", "3a", 0, 0, 0], ["Sr", "9b", 0.0103, 0.4353, 0.6649], ["Sr", "9b", 0.1023, 0.7584, 0.6532], ["Y", "9b", 0.0526, 0.8669, 0.3173], ["Y", "9b", 0.1854, 0.0526, 0.6676], ["Se", "3a", 0, 0, 0.4925], ["F", "9b", 0.0234, 0.4426, 0.9173], ["F", "9b", 0.0278, 0.4247, 0.4145], ["F", "9b", 0.0406, 0.8975, 0.7403], ["F", "9b", 0.0519, 0.8656, 0.08], ["F", "9b", 0.0576, 0.2323, 0.4954], ["F", "9b", 0.0922, 0.7305, 0.9035], ["F", "9b", 0.1089, 0.7528, 0.4011], ["F", "9b", 0.1394, 0.0395, 0.2395], ["F", "9b", 0.1596, 0.7254, 0.1549], ["F", "9b", 0.1839, 0.0516, 0.9047]]}}, "notes_on_the_results": {"notes": ["The crystal's relaxation began in space group R3 with 44 atoms in the primitive cell, and ended within 0.03 Å of the higher symmetry of space group R-3.", "Through its 12 F, Sr1 shares faces with 6 Y, edges with 6 Sr, and corners with 6 Sr. Through its 10 F, Sr2 shares faces with 3 Y, edges with 6 Sr and 3 Y, and corners with 3 Sr. Through its 1 Se and 8 F, Y shares faces with 4 Sr, edges with 3 Sr and 5 Y, and a corner with 1 Y.", "The formation energy is relative to fcc Sr (ferromagnetic in r²SCAN, unlike the real metal; the moments lower that metal by about 8 meV per Sr atom), hcp Y (ferromagnetic in r²SCAN, unlike the real metal; the moments lower that metal by about 40 meV per Y atom), trigonal Se and F₂ molecules.", "Another structure of this formula, one built by analogy with a form of Sr₇Y₆OF₃₀, in space group R3, is level with the crystal, and has nearly the same volume.", "No moments survive from a start with parallel spins.", "The band gap is direct, at the zone-boundary point k = (0.5, 0, 0.5). Here k is in the reciprocal axes of the conventional cell."]}, "run_times": {"relaxation_and_ground_state": ["The learned potential PET-MAD, first guess at the structure, which DFT may not use (44 atoms): 49 s on 4 vCPUs (AMD EPYC).", "r²SCAN single point (44 atoms, 3×3×3 k-mesh, spin-polarised): 22 s on 16 vCPUs (AMD EPYC).", "r²SCAN relaxation, 2 runs (44 atoms): 18 s (80 k-points, 2 steps) and 31 s (3×3×3 k-mesh, 7 steps) on 16 vCPUs (AMD EPYC).", "r²SCAN single point with band energies, 2 runs (44 atoms, 3×3×3 k-mesh): 42 s (bands at 30 k-points) and 50 s (bands at 48 k-points) on 16 vCPUs (AMD EPYC).", "Together these used 47 vCPU-minutes."]}}